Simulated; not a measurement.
{"formula": "Na2TcBr6", "space_group": "P2_1/c", "property": "phonon spectrum", "method": {"name": "harmonic phonons by finite displacements in r²SCAN+rVV10", "program": "The DFT code for the forces and phonopy 4.13 for the interpolation, with our own scripts for the force constants and sums", "known_error": "In our tests of r²SCAN on magnetic insulators, mostly with a U, the highest optical frequency at Γ, without any longitudinal shift, was typically 1% from the measured one and at worst 35% (17 crystals), and the entropy, which lacks the spins' part, up to 22% too low (4)."}, "notes": ["The force constants are from frozen waves at 8 distinct wavevectors, on a superlattice that is at least 13 Å across.", "The LO–TO splitting is from Born charges and ε∞ found by perturbation theory with PBEsol+U, on the crystal as relaxed in PBEsol+U, with a U of 3.5 eV on Tc, so the longitudinal modes and the highest frequency are less sure than the rest.", "The optical frequencies at Γ are without the shift of the longitudinal modes.", "The sums over the modes are given whether or not the crystal survives to each temperature, and leave out anharmonicity, thermal expansion and the spins' part.", "An instability between the calculated wavevectors could be missed, as could a weak one to a uniform strain.", "The Debye temperature is that of a Debye spectrum with the same mean frequency, and can lie far from the usual one, which rests on the sound waves.", "The dispersion's lines are in the reciprocal axes of the conventional cell, and run from Γ up to the wave that doubles the primitive cell. A point with * is interpolated, which is least sure for the lowest branches, and can make a real mode imaginary. At ζ = 0 the longitudinal modes have their shift for that direction.", "Wavevectors q are in the reciprocal axes of the conventional cell.", "The remaining notes are on the crystal's structure and ground state.", "Without a U, the gap in r²SCAN+rVV10 of a compound with moments on an open d shell can be several times too narrow.", "r²SCAN+rVV10 can choose the wrong magnetic order, or give one to a crystal that really has none."], "values": {"has_imaginary_modes": false, "highest_frequency_cm-1": 262, "optical_frequencies_at_gamma_cm-1": [25, 39, 42, 44, 55, 58, 58, 61, 63, 69, 76, 76, 80, 82, 86, 88, 91, 93, 94, 96, 98, 101, 109, 110, 114, 117, 121, 124, 126, 127, 128, 134, 137, 139, 140, 154, 154, 156, 164, 164, 167, 170, 174, 198, 201, 230, 233, 234, 241, 244, 246], "highest_longitudinal_frequency_at_gamma_cm-1": 255, "frequencies_at_zone_boundary_cm-1": {"q = (0, 0, 1/2)": [19, 19, 26, 26, 40, 40, 49, 49, 54, 54, 59, 59, 69, 69, 83, 83, 84, 84, 89, 89, 94, 94, 101, 101, 108, 108, 112, 112, 121, 121, 124, 124, 127, 127, 136, 136, 141, 141, 154, 154, 163, 163, 167, 167, 170, 170, 200, 200, 235, 235, 238, 238, 254, 254], "q = (0, 1/2, 1/2)": [27, 27, 34, 34, 39, 39, 52, 52, 54, 54, 54, 54, 67, 67, 78, 78, 88, 88, 90, 90, 99, 99, 102, 102, 110, 110, 113, 113, 116, 116, 118, 118, 122, 122, 137, 137, 138, 138, 156, 156, 162, 162, 169, 169, 172, 172, 199, 199, 228, 228, 234, 234, 262, 262], "q = (0, 1/2, 0)": [28, 28, 35, 35, 45, 45, 46, 46, 48, 48, 54, 54, 70, 70, 76, 76, 86, 86, 95, 95, 96, 96, 103, 103, 109, 109, 112, 112, 115, 115, 121, 121, 122, 122, 136, 136, 139, 139, 155, 155, 163, 163, 168, 168, 171, 171, 199, 199, 231, 231, 241, 241, 257, 257], "q = (1/2, 0, 1/2)": [29, 29, 33, 33, 44, 44, 47, 47, 55, 55, 57, 57, 67, 67, 81, 81, 85, 85, 85, 85, 91, 91, 100, 100, 111, 111, 113, 113, 118, 118, 121, 121, 125, 125, 137, 137, 144, 144, 157, 157, 160, 160, 168, 168, 169, 169, 199, 199, 231, 231, 243, 243, 254, 254], "q = (1/2, 0, 0)": [31, 33, 36, 38, 40, 40, 43, 47, 52, 54, 59, 66, 67, 73, 77, 77, 80, 84, 85, 87, 90, 96, 97, 103, 104, 111, 113, 114, 118, 118, 121, 123, 125, 128, 138, 138, 144, 146, 154, 156, 158, 163, 166, 170, 171, 172, 199, 200, 224, 233, 233, 242, 257, 259], "q = (1/2, 1/2, 0)": [34, 34, 42, 42, 44, 44, 46, 46, 50, 50, 55, 55, 65, 65, 73, 73, 84, 84, 91, 91, 99, 99, 102, 102, 107, 107, 112, 112, 118, 118, 121, 121, 123, 123, 138, 138, 142, 142, 155, 155, 162, 162, 168, 168, 170, 170, 198, 198, 241, 241, 244, 244, 246, 246], "q = (1/2, 1/2, 1/2)": [35, 35, 35, 35, 40, 40, 45, 45, 55, 55, 57, 57, 68, 68, 75, 75, 84, 84, 86, 86, 95, 95, 104, 104, 108, 108, 116, 116, 118, 118, 118, 118, 122, 122, 137, 137, 143, 143, 156, 156, 161, 161, 167, 167, 177, 177, 198, 198, 238, 238, 242, 242, 248, 248]}, "dispersion_cm-1": {"(ζ, 0, 0)": {"ζ = 0": [0, 0, 0, 25, 39, 42, 44, 55, 58, 58, 61, 63, 69, 76, 76, 80, 82, 86, 89, 91, 94, 96, 98, 99, 101, 109, 114, 115, 117, 121, 124, 126, 128, 128, 134, 139, 139, 140, 154, 154, 164, 164, 167, 169, 170, 174, 198, 201, 233, 234, 240, 241, 246, 252], "ζ = 1/4*": [21, 23, 33, 33, 36, 39, 49, 50, 55, 56, 58, 59, 69, 70, 80, 80, 84, 84, 86, 87, 89, 96, 98, 106, 108, 109, 112, 112, 120, 120, 121, 123, 126, 127, 136, 137, 142, 143, 154, 156, 160, 165, 167, 167, 171, 173, 198, 200, 232, 235, 235, 241, 252, 255], "ζ = 1/2": [31, 33, 36, 38, 40, 40, 43, 47, 52, 54, 59, 66, 67, 73, 77, 77, 80, 84, 85, 87, 90, 96, 97, 103, 104, 111, 113, 114, 118, 118, 121, 123, 125, 128, 138, 138, 144, 146, 154, 156, 158, 163, 166, 170, 171, 172, 199, 200, 224, 233, 233, 242, 257, 259]}, "(0, ζ, 0)": {"ζ = 0": [0, 0, 0, 25, 39, 42, 44, 55, 58, 58, 61, 63, 69, 76, 76, 80, 82, 88, 88, 92, 93, 94, 96, 99, 101, 109, 110, 117, 117, 121, 124, 126, 127, 128, 134, 137, 139, 140, 154, 156, 164, 164, 167, 167, 170, 174, 198, 201, 230, 234, 241, 244, 246, 254], "ζ = 1/4*": [17, 19, 27, 29, 41, 43, 46, 52, 54, 54, 56, 58, 69, 73, 79, 80, 85, 85, 90, 94, 94, 95, 100, 102, 105, 111, 111, 112, 115, 120, 121, 124, 125, 125, 134, 138, 138, 140, 154, 156, 164, 164, 167, 169, 170, 171, 198, 201, 229, 237, 237, 245, 249, 256], "ζ = 1/2": [28, 28, 35, 35, 45, 45, 46, 46, 48, 48, 54, 54, 70, 70, 76, 76, 86, 86, 95, 95, 96, 96, 103, 103, 109, 109, 112, 112, 115, 115, 121, 121, 122, 122, 136, 136, 139, 139, 155, 155, 163, 163, 168, 168, 171, 171, 199, 199, 231, 231, 241, 241, 257, 257]}, "(0, 0, ζ)": {"ζ = 0": [0, 0, 0, 25, 39, 43, 44, 55, 58, 58, 61, 63, 69, 76, 76, 80, 84, 86, 91, 91, 94, 96, 99, 101, 105, 109, 110, 114, 117, 121, 125, 126, 128, 130, 134, 139, 139, 140, 154, 154, 162, 164, 164, 167, 170, 174, 198, 201, 230, 233, 240, 241, 246, 255], "ζ = 1/4*": [11, 14, 22, 24, 36, 41, 49, 53, 55, 57, 60, 61, 68, 72, 80, 82, 84, 86, 89, 91, 95, 96, 98, 100, 108, 109, 110, 113, 119, 121, 125, 125, 128, 129, 135, 138, 140, 140, 154, 154, 163, 164, 165, 168, 169, 172, 199, 201, 232, 234, 239, 240, 249, 255], "ζ = 1/2": [19, 19, 26, 26, 40, 40, 49, 49, 54, 54, 59, 59, 69, 69, 83, 83, 84, 84, 89, 89, 94, 94, 101, 101, 108, 108, 112, 112, 121, 121, 124, 124, 127, 127, 136, 136, 141, 141, 154, 154, 163, 163, 167, 167, 170, 170, 200, 200, 235, 235, 238, 238, 254, 254]}}, "density_of_states": {"bin_width_cm-1": 20, "percent_of_modes": [1, 7, 14, 7, 13, 14, 12, 7, 11, 3, 0, 5, 6, 0]}, "mean_frequency_cm-1": 119, "mean_frequency_by_element_cm-1": {"Na": 120, "Tc": 181, "Br": 109}, "debye_temperature_of_the_mean_frequency_K": 229, "widest_gap_cm-1": 23, "branch_groups": [{"branches": 38, "range_cm-1": [0, 146], "kinetic_energy_percent": {"Br": 71, "Na": 23}}, {"branches": 8, "range_cm-1": [153, 177], "kinetic_energy_percent": {"Br": 61, "Na": 39}}, {"branches": 2, "range_cm-1": [198, 201], "kinetic_energy_percent": {"Br": 99}}, {"branches": 6, "range_cm-1": [224, 262], "kinetic_energy_percent": {"Tc": 63, "Br": 34}}], "zero_point_energy_meV_per_atom": 22.2, "vibrational_free_energy_meV_per_atom": {"50 K": 21, "100 K": 14, "200 K": -14, "298 K": -53, "600 K": -218, "1000 K": -496}, "vibrational_entropy_J_per_K_mol_atoms": {"50 K": 7.8, "100 K": 18.7, "200 K": 33.6, "298 K": 43.0, "600 K": 60.2, "1000 K": 72.8}, "isochoric_heat_capacity_J_per_K_mol_atoms": {"50 K": 11.7, "100 K": 19.2, "200 K": 23.2, "298 K": 24.1, "600 K": 24.7, "1000 K": 24.9}, "isochoric_specific_heat_at_298_K_J_per_g_K": 0.348, "mean_on_site_force_constant_N_per_m": {"Na": 22, "Tc": 229, "Br": 72}, "rms_displacement_along_one_axis_at_298_K_Å": {"Na": 0.205, "Tc": 0.124, "Br": 0.153}, "rms_displacement_along_one_axis_at_0_K_Å": {"Na": 0.085, "Tc": 0.041, "Br": 0.052}, "rms_displacement_by_axis_at_298_K_Å": {"Na": {"a": 0.192, "b": 0.18, "c": 0.233}, "Tc": {"a": 0.13, "b": 0.121, "c": 0.122}, "Br": {"a": 0.159, "b": 0.148, "c": 0.151}}}, "structure": {"cell": {"a": 6.794, "b": 7.207, "c": 11.917, "beta": 123.25}, "sites": [["Na", "4e", 0.2979, 0.0951, 0.7599], ["Tc", "2a", 0, 0, 0], ["Br", "4e", 0.1189, 0.025, 0.2406], ["Br", "4e", 0.2303, 0.7023, 0.0547], ["Br", "4e", 0.3586, 0.1865, 0.057]], "relaxed_in": "r²SCAN+rVV10", "starting_structure": "a calculated one from the Alexandria database"}, "ground_state": {"method": "r²SCAN+rVV10", "program": "dft", "energy_above_hull_meV_per_atom": 0, "magnetic_order": "antiferromagnetic"}, "notes_on_the_results": {"notes": ["The zone's boundary is listed only where a wave doubles the cell. The softest mode there has 76% of its kinetic energy on Br and 15% on Tc, and moves the atoms mostly along a.", "The forces are those of its calculated antiferromagnetic order at 0 K."]}, "run_times": {"this_property": ["r²SCAN+rVV10 single point, 132 runs (spin-polarised): from 26 s (18 atoms, 64 k-points) to 3.3 min (36 atoms, 32 k-points) on 16 vCPUs, summing to 3.0 h.", "PBEsol+U single point (18 atoms, 24 k-points, spin-polarised): 27 s on 4 vCPUs (Intel Xeon).", "PBEsol+U single point (18 atoms, 90 k-points, spin-polarised): 33 s on 16 vCPUs (Intel Xeon).", "PBEsol+U relaxation (18 atoms, 24 k-points, spin-polarised, 5 steps): 18 s on 16 vCPUs (Intel Xeon).", "PBEsol+U single point with band energies, 2 runs (18 atoms, 90 k-points, spin-polarised): 33 s (bands at 59 k-points) and 74 s (bands at 107 k-points) on 16 vCPUs (Intel Xeon).", "PBEsol+U DFPT permittivity and Born charges with their ground state (18 atoms, 36 k-points, further k-points of its own for the field's response, spin-polarised): 3.0 min on 16 vCPUs (Intel Xeon).", "phonopy, phonon spectrum and thermal properties from given force constants (18 atoms): 4 s on 4 vCPUs (AMD EPYC).", "phonopy, phonon density of states from given force constants (18 atoms): 2 s on 4 vCPUs (AMD EPYC).", "phonopy, phonon dispersion from given force constants (18 atoms): 1 s on 4 vCPUs (AMD EPYC).", "Together these used 50 vCPU-hours."]}}